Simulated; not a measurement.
{"formula": "MnSb4SeS6", "space_group": "C2/m", "property": "magnetic ground state among collinear orders", "method": {"name": "r²SCAN+rVV10", "program": "dft", "known_error": "On insulators without a U in our tests, it told rightly whether a magnet has a net moment or is an antiferromagnet in 124 of 135, missed measured ordered moments by 0.4 μB on average, and gave an order to 9 of 22 that really have none. Its competing phases and elements may have used one too. Put on one zero, their energies agreed within 0.13 meV per atom in nine of ten, but about one magnetic run in fifty ended in another state."}, "notes": ["The moments are spins alone, and a site's is that within a sphere whose radius is about 0.4 of its atom's shortest bond.", "The values with spin–orbit coupling rest on a further run, with no atom moved and the spins started along c. All the others leave it out.", "Without a U, the gap in r²SCAN+rVV10 of a compound with moments on an open d shell can be several times too narrow.", "With spin–orbit coupling a gap in r²SCAN+rVV10 is usually too narrow, so it needn't be nearer the real one than the gap without."], "caution": "Some of these results are doubtful; see the notes after them.", "values": {"magnetic_order": "antiferromagnetic", "kind_of_order_is_decided_in_this_method": true, "net_moment_μB_per_formula_unit": 0.0, "site_moments_μB": {"Mn": [4.26, -4.26]}, "with_spin_orbit": {"sizes_of_spin_moments_μB": {"Mn": 4.26}}, "without_it_on_the_same_k_points": {"sizes_of_spin_moments_μB": {"Mn": 4.26}}, "list_of_orders": [{"order": "the ground state's order (spins opposed in none of the Mn–Mn pairs at 3.91 Å, all at 6.73 Å and all at 11.95 Å)", "energy_meV_per_magnetic_atom": -15.1}, {"order": "spins opposed in none of the Mn–Mn pairs at 3.91 Å, all at 6.73 Å and none at 11.95 Å", "energy_meV_per_magnetic_atom": -15.0}, {"order": "spins opposed in all of the Mn–Mn pairs at 3.91 Å, half at 6.73 Å and all at 11.95 Å", "energy_meV_per_magnetic_atom": -14.3}, {"order": "spins opposed in all of the Mn–Mn pairs at 3.91 Å, half at 6.73 Å and none at 11.95 Å", "energy_meV_per_magnetic_atom": -14.2}, {"order": "parallel spins", "energy_meV_per_magnetic_atom": 0}]}, "structure": {"cell": {"a": 12.874, "b": 3.909, "c": 11.935, "beta": 105.19}, "sites": [["Mn", "2a", 0, 0, 0], ["Sb", "4i", 0.1269, 0, 0.4301], ["Sb", "4i", 0.3271, 0, 0.1532], ["Se", "2d", 0, 0.5, 0.5], ["S", "4i", 0.0327, 0, 0.8068], ["S", "4i", 0.2529, 0, 0.6331], ["S", "4i", 0.3502, 0, 0.9528]], "relaxed_in": "r²SCAN+rVV10", "starting_structure": "a calculated one, made by putting other elements into a structure from the Materials Project or the Crystallography Open Database and relaxing it with the learned potential PET-OMat"}, "ground_state": {"method": "r²SCAN+rVV10", "program": "dft", "energy_above_hull_meV_per_atom": 27}, "notes_on_the_results": {"notes": ["By their coarse meshes of k-points, the list's energies can be several meV off.", "Spins are parallel out to 3.91 Å, and opposed in all of the Mn–Mn pairs at 6.73 Å and in none at 7.82 Å.", "This is the lowest state found from six collinear starts. The list's distances and energies, per Mn, are from rougher runs with fewer k-points, on the structure relaxed from parallel spins. With the two compared states relaxed and with the full k-points, this state lies 16.2 meV per Mn below parallel spins. The list leaves out further states, from −0.1 up.", "By our own fit to the orders' energies, the Mn–Mn pairs at 3.91 Å favour opposed spins, yet this order has them parallel. So a non-collinear order, which this search leaves out, may be lower."]}}